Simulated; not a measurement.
{"formula": "Na3Sn2ClF6", "space_group": "R-3c", "property": "band gap", "method": {"name": "HSE06, without phonons or spin–orbit coupling, but for the values that name the coupling", "program": "dft", "known_error": "In our tests on ten ionic halides to which it gave 4 to 6 eV, HSE06 was 1.1 to 2.6 eV narrower than the measured band gap."}, "notes": ["HSE06's band edges were sought on its k-mesh, at points where the ground state's bands lie at or near their edges, and where its own levels pointed to a narrower gap. So a place that symmetry doesn't fix is usually taken from those bands, and is only rough.", "The change that spin–orbit coupling makes to the gap is from HSE06 made self-consistent with it.", "Coordinates of k are in the reciprocal axes of the conventional cell."], "values": {"band_gap_eV": 4.23, "gap_type": "indirect", "valence_top_at": "zone-boundary point k = (0, 0.5, 1)", "conduction_bottom_at": "near k = (0.32, 0.33, 1.12)", "least_direct_gap_eV": 4.47, "least_direct_gap_at": "near k = (0.27, 0.37, 0.93)", "band_gap_with_spin_orbit_eV": 4.21, "least_direct_gap_with_spin_orbit_eV": 4.45}, "measured": ["Measured: band gap 3.88 eV (UV-vis-NIR diffuse reflectance).", "Measured: optical gap 3.88 eV (UV-vis-NIR diffuse reflectance edge)."], "structure": {"cell": {"a": 5.722, "c": 42.993}, "sites": [["Na", "6b", 0, 0, 0], ["Na", "12c", 0, 0, 0.1844], ["Sn", "12c", 0, 0, 0.1081], ["Cl", "6a", 0, 0, 0.25], ["F", "36f", 0.0434, 0.418, 0.3069]], "relaxed_in": "r²SCAN", "starting_structure": "a calculated one from the Materials Cloud three-dimensional crystals database, as copied in the data set Massive Atomic Diversity"}, "ground_state": {"method": "r²SCAN", "program": "dft", "energy_above_hull_meV_per_atom": 0, "band_gap_eV": 3.66, "band_gap_with_spin_orbit_eV": 3.64, "magnetic_order": "none"}, "run_times": {"this_property": ["HSE06 single point with band energies, 2 runs (24 atoms, 16 k-points): 31 s (bands at 4 k-points) and 37 s (bands at 2 k-points) on 16 vCPUs (AMD EPYC).", "HSE06+SOC single point with band energies (24 atoms, 16 k-points, bands at 2 k-points): 2.7 min on 32 vCPUs (AMD EPYC).", "Together these used 1.7 vCPU-hours."]}}